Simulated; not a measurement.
{"formula": "CdBO2(OH)", "space_group": "P2_1/c", "property": "refractive index and optical absorption", "method": {"name": "r²SCAN by independent particles, moved to HSE06's gap, without excitons, local fields, phonons or spin–orbit coupling", "program": "dft", "known_error": "In our tests on 54 crystals with direct gaps over 1.2 eV, it missed the refractive index measured below the gap by 3% on average, while Abbe numbers were about a quarter too high, and absorption near the edge was often only half the measured."}, "notes": ["The remaining notes are on the crystal's structure and ground state.", "The gap in r²SCAN is typically 20 to 30% too narrow, by our tests."], "values": {"refractive_index_at_long_wavelengths": 1.73, "electronic_permittivity": 2.98, "refractive_index_at_589_nm": 1.74, "refractive_index_at_589_nm_by_polarisation": {"at 33° from a": 1.69, "at 54° from c": 1.77, "along b": 1.78}, "birefringence_at_long_wavelengths": 0.085, "birefringence_at_589_nm": 0.089, "abbe_number": 55, "onset_of_direct_absorption_at_1_per_μm_eV": 5.46, "onset_above_band_gap_eV": 0.87, "onset_of_direct_absorption_at_10_per_μm_eV": 6.28, "direct_absorption_at_589_nm_per_μm": 0, "efficiency_of_an_ideal_solar_cell_0.5_μm_thick_by_direct_absorption_percent": 0.0}, "structure": {"cell": {"a": 3.414, "b": 9.382, "c": 8.091, "beta": 110.63}, "sites": [["Cd", "4e", 0.0746, 0.0032, 0.2931], ["H", "4e", 0.2181, 0.7393, 0.6565], ["B", "4e", 0.2762, 0.2313, 0.0671], ["O", "4e", 0.0273, 0.6658, 0.5775], ["O", "4e", 0.3086, 0.1231, 0.5673], ["O", "4e", 0.4967, 0.6482, 0.2941]], "relaxed_in": "r²SCAN", "starting_structure": "a guess, made by putting other elements into another crystal's structure, and relaxing or resizing it with learned potentials"}, "ground_state": {"method": "r²SCAN", "program": "dft", "energy_above_hull_meV_per_atom": 0, "magnetic_order": "none"}, "notes_on_the_results": {"notes": ["Every transition is moved up by 1.16 eV, which makes the least direct gap 4.69 eV, as in HSE06. The band gap in HSE06 is 4.58 eV, and without phonons nothing is absorbed between the two.", "The transition across r²SCAN's least direct gap, at Γ, is weak: its Kane energy 2|p|²/m is 0.07 eV, as a mean over polarisations. That is summed over the 2 transitions within about 0.03 eV of the lowest. The first transition at that point whose mean Kane energy is 1 eV or more lies 1.08 eV higher.", "Direct absorption that is under 1 per μm, but can still matter in a thick piece, begins at the least direct gap of 4.69 eV.", "Some polarisation reaches 1 per μm at 5.34 eV, and at 6.10 eV all of them do, a spread of 0.76 eV. The first polarisation lies at 39° from c and the last at 27° from a, 81° apart.", "Up to 12 eV, the mean ε₂, smoothed by 0.1 eV, has a peak of 3.3 at 10.6 eV.", "The onsets share the error of HSE06's gap. In our tests on crystals other than halides to which it gave 4 to 6 eV, HSE06 missed 14 measured band gaps by 0.4 eV on average, nearly always too narrow, and 28 edges of absorption by as much, either way."]}, "run_times": {"this_property": ["HSE06 single point with band energies (24 atoms, 24 k-points, bands at 4 k-points): 16 s on 16 vCPUs (AMD EPYC).", "r²SCAN single point with independent-particle optics (24 atoms, 64 k-points, 143 bands, k·p interpolation between the k-points): 90 s on 4 vCPUs (AMD EPYC).", "r²SCAN single point with independent-particle optics (24 atoms, 64 k-points, 1 k-point for the optics, 37 empty bands): 30 s on 4 vCPUs (AMD EPYC).", "Together these used 12 vCPU-minutes."]}}